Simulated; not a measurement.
{"formula": "Sr4Ti3VO12", "space_group": "I4/mmm", "property": "electric field gradients and quadrupole couplings", "method": {"name": "r²SCAN+U (U = 1.4 eV on Ti and 1 eV on V)", "program": "dft", "known_error": "In our tests on 74 crystals, none a known magnet or with a U, 83 quadrupole couplings lay typically 10% from the measured ones, but small ones can be far off, and in four salts with nearly degenerate d orbitals Fe's Mössbauer splittings were mostly 1.6 to 3 times too large."}, "notes": ["The gradients are for atoms at rest. Vzz is the tensor's principal value of largest size. A coupling is the size of eQVzz/h, for the isotope's tabulated quadrupole moment Q (Stone, IAEA, INDC(NDS)-0833, 2021). A site's number counts its element's sites in the structure's order.", "The remaining notes are on the crystal's structure and ground state.", "r²SCAN+U can choose the wrong magnetic order, or give one to a crystal that really has none.", "A U can give moments to a compound with one d electron that really has none, as it does the metal SrVO₃, and VO₂, whose ions really pair.", "With a U, an order of the d orbitals can distort a crystal far more than it really does."], "caution": "The crystal's structure or ground state is in some doubt; see the notes after the results.", "values": {"sites": {"Sr": {"Vzz_1e21_V_per_m2": -0.78, "asymmetry": 0.18, "isotope": "87Sr", "quadrupole_coupling_size_MHz": 5.76, "highest_NQR_line_MHz": 0.957}, "Ti1": {"Vzz_1e21_V_per_m2": 0.17, "asymmetry": 0.18, "isotope": "49Ti", "quadrupole_coupling_size_MHz": 1.02, "highest_NQR_line_MHz": 0.217}, "Ti2": {"Vzz_1e21_V_per_m2": 1.76, "asymmetry": 0.67, "isotope": "49Ti", "quadrupole_coupling_size_MHz": 10.5, "highest_NQR_line_MHz": 2.15}, "V": {"Vzz_1e21_V_per_m2": 9.53, "asymmetry": 0.26, "Vzz_axis": "at right angles to c", "isotope": "51V", "quadrupole_coupling_size_MHz": 12.0, "highest_NQR_line_MHz": 2.55}, "O1": {"Vzz_1e21_V_per_m2": 2.03, "asymmetry": 0.0, "isotope": "17O", "quadrupole_coupling_size_MHz": 1.26, "highest_NQR_line_MHz": 0.378}, "O2": {"Vzz_1e21_V_per_m2": 3.46, "asymmetry": 0.6, "isotope": "17O", "quadrupole_coupling_size_MHz": 2.14, "highest_NQR_line_MHz": 0.605}, "O3": {"Vzz_1e21_V_per_m2": 1.8, "asymmetry": 0.25, "isotope": "17O", "quadrupole_coupling_size_MHz": 1.12, "highest_NQR_line_MHz": 0.331}, "O4": {"Vzz_1e21_V_per_m2": 3.3, "asymmetry": 0.23, "isotope": "17O", "quadrupole_coupling_size_MHz": 2.04, "highest_NQR_line_MHz": 0.607}}}, "structure": {"cell": {"a": 7.781, "c": 7.817}, "sites": [["Sr", "8f", 0.25, 0.25, 0.25], ["Ti", "2a", 0, 0, 0], ["Ti", "4c", 0, 0.5, 0], ["V", "2b", 0, 0, 0.5], ["O", "4d", 0, 0.5, 0.25], ["O", "4e", 0, 0, 0.2495], ["O", "8i", 0.251, 0, 0], ["O", "8j", 0.2531, 0.5, 0]], "relaxed_in": "r²SCAN+U (U = 1.4 eV on Ti and 1 eV on V)", "starting_structure": "a calculated one from the Alexandria database"}, "ground_state": {"method": "r²SCAN+U", "program": "dft", "energy_above_hull_meV_per_atom": 5, "magnetic_order": "antiferromagnetic", "kind_of_order_is_decided_in_this_method": false}, "notes_on_the_results": {"notes": ["By Löwdin's projections, V's d orbitals hold 3.14 electrons, and dxy + dx²−y² − (dxz + dyz)/2 − dz² is +0.62, with z along the axis of Vzz. These counts move charge from anions to cations, so they compare only between sites with like neighbours, and to about 0.03 electron. A positive imbalance makes Vzz more positive, but uneven p orbitals, which aren't counted, often outweigh it.", "The gradients are those of the magnetic state, whose order, uneven filling of the orbitals or slight distortion can give a site a gradient or an asymmetry that the structure's symmetry forbids. Where it makes a site's atoms differ, the largest is given. Vzz runs from −0.78 to +0.37 at Sr. An NQR line leaves out the hyperfine field of that order, which would split it.", "The remaining notes are on the crystal's structure and ground state.", "The crystal's structure is within 0.1 Å of space group Im-3m.", "The crystal's relaxation began in space group Im-3m with 20 atoms in the primitive cell, and didn't keep that symmetry.", "The magnetic order is undecided, since the lowest states are too close to rank with confidence.", "The gap depends on the order: in r²SCAN+U and on the same k-points, another state, with a net moment of 1.0 μB per formula unit, has a gap that is 0.16 eV narrower.", "The electrons with a U may settle in several states, and this is the lowest that a search found in this cell."]}, "run_times": {"this_property": ["r²SCAN+U single point with electric field gradients (40 atoms, 96 k-points, spin-polarised): 56 s on 16 vCPUs (AMD EPYC).", "r²SCAN+U single point (40 atoms, 96 k-points, spin-polarised): 63 s on 16 vCPUs (AMD EPYC).", "Together these used 32 vCPU-minutes."]}}